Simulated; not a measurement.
{"material": "amorphous In₂Si₂O₇ on GaSb", "family": "amorphous insulators on silicon, germanium and other cubic channels", "design": {"channel": "GaSb", "host": "Si", "guest": "In", "share": 0.5, "nitrogen": 0}, "what": "band alignment of amorphous In₂Si₂O₇ and GaSb(001), as the mean of 10 stacks", "method": "A stack is periodic, with two abrupt interfaces on GaSb(001), and has no native oxide, interlayer, hydrogen or fixed charge. Both of the channel's faces end in Ga. The insulator has just enough extra anions to take the electrons of the faces' cut bonds. The insulator was melted and quenched between the faces by the learned potential PET-MAD, with every mass set to 25 u, under restraints that keep the channel whole, its back bonds free of anions, the anions apart and the film unpolarised. Then r²SCAN relaxed it for up to about eight steps at one k-point, with the channel's inner planes held, and lined up the two sides by the potentials at their atoms. The insulator's edges are medians over 6 cells of the glass alone, which PET-MAD quenched and r²SCAN relaxed. They are from PBE0 with 1/ε∞ of exact exchange, in one snapshot of PET-MAD's zero-point and 300 K vibrations. The channel's edges are HSE06's at r²SCAN's lattice, with the valence edge raised as spin–orbit coupling raises r²SCAN's. The code is our DFT code, but for the channel's lattice and spin–orbit shift and the glass's ε∞, which are VASP's. The optical permittivity is from r²SCAN in VASP.", "check_against_measurements": {"summary": "This method failed its check, against internal photoemission from one group on 12 channels and photoemission from seven groups on silicon. Between channels, a change in the insulator's conduction edge over the channel's valence edge was 0.68 eV off (root mean square), where 0.5 was allowed and predicting no change gives 0.70. A change of insulator was 0.69 eV off for electrons, against 0.64, and 0.87 for holes, against 0.92. Without silica, both were about twice as far off as predicting no change. Against internal photoemission, the conduction edges of insulators other than silica lay 0.5 eV too low on silicon, on average, and 0.5 eV too high on germanium. Barriers for holes were 0.7 eV too high on average, and Al₂O₃'s and HfO₂'s on silicon 0.9 to 2.3 eV too high. Nine of the alloy channels weren't compared, SiGe among them. The channel's gap, which the barrier for electrons subtracts, is unchecked, as are the density, the permittivity and the bonds.", "properties": {}}, "caveats": ["The potential feels no long-range field, and it sets where the ions near the interface end up, and so the interface's dipole. Melting eight pairs again in r²SCAN moved their mean barriers by up to 0.7 eV, and the standard errors leave that out.", "A stack has a gap if r²SCAN gives it over 0.3 eV at its one k-point. The others are averaged in, and the mean is unsound if they are the majority.", "By our own rule, a cell is partly crystallised if its cations' strongest Bragg peak is over half a perfect crystal's. Glassy ones have 0.15 to 0.4 of it, and some lie between.", "The hybrid's gaps of these glasses can miss those of real films by about 2 eV either way. Silica's is 9.9 eV against a measured 8.9 (Afanas'ev and Stesmans, 2000)."], "percent_of_stacks_with_a_gap": 0.0, "channel_gap_ev": 0.516, "values": {"electron_barrier_ev": null, "hole_barrier_ev": null, "insulator_gap_ev": 5.193, "density_g_cm3": 4.184, "optical_permittivity": 2.917}, "standard_errors_of_sampling": {"electron_barrier_ev": 0.14, "hole_barrier_ev": 0.141, "insulator_gap_ev": 0.093, "density_g_cm3": 0.027, "optical_permittivity": 0.014}, "standard_deviation_between_stacks_ev": 0.414, "with_the_glass_edges_from": {"r2scan": {"electron_barrier_ev": null, "hole_barrier_ev": null}, "hse06": {"electron_barrier_ev": null, "hole_barrier_ev": null}, "dielectric_dependent_pbe0_at_rest": {"electron_barrier_ev": null, "hole_barrier_ev": null}}, "partly_crystallised_but_counted_with_the_rest": {"stacks": "0 of 10", "cells_of_the_glass": "0 of 6"}, "definitions": "The barrier for holes is the channel's valence edge less the insulator's, and that for electrons is the insulator's conduction edge less the channel's. By our own rule, the glass's valence edge passes over one filled level for every 20 anions, which in oxides usually puts it 0.2 to 0.7 eV under the highest, and with nitrogen can put it further. Its conduction edge passes over up to as many empty levels that are spread over fewer than ten atoms.", "notes_on_the_results": {"why_null": "Most of this design's stacks have no gap, so charge can cross their interfaces and pin the line-up. The mean barriers are left null, as are those of each stack with no gap."}, "run_times": ["r²SCAN and HSE06 on the channel's crystal in our DFT code (8 atoms): 64 s on 16 vCPUs (AMD EPYC).", "melt, quench and vibrations of the glass with PET-MAD, 6 runs (121 atoms): 1,505 to 3,036 s each on 4 vCPUs (AMD EPYC, Intel Xeon).", "r²SCAN relaxation of the glass in our DFT code, 6 runs (121 atoms): 483 to 802 s each on 16 vCPUs (AMD EPYC, Intel Xeon).", "levels of the glass in our DFT code, once with HSE06 and twice with dielectric-dependent PBE0, 6 runs (121 atoms): 249 to 633 s each on 16 vCPUs (AMD EPYC, Intel Xeon).", "melt and quench of the insulator on the channel with PET-MAD, 10 runs (276 atoms): 669 to 1,914 s each on 16 vCPUs (AMD EPYC, Intel Xeon).", "r²SCAN relaxation of the stack in our DFT code, 10 runs (276 atoms): 491 to 1,558 s each on 16 vCPUs (AMD EPYC, Intel Xeon)."]}